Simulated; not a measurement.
{"formula": "RhPd14Pt", "space_group": "Amm2", "property": "magnetocrystalline anisotropy and orbital moments", "method": {"name": "r²SCAN with spin–orbit coupling, in the projected form, by second variation, summed by tetrahedra, without the spins' canting", "program": "dft", "known_error": "On 20 ferromagnetic metals in our tests, given their measured structures and orders, it had the measured easy direction for 16 and the anisotropy constant within a factor of two for 10, but another order can reverse its sign. r²SCAN has no unique form for spins that can tilt. On 60 random magnets with small cells, in the DFT code but with smearing, older PAW data and coarser k-meshes, the spin–orbit part in its multicollinear form, which we trust less, differed from the projected form's by a median of 21%, and had the other sign for 6."}, "notes": ["The anisotropy is for 0 K, and includes the dipolar energy. We haven't tested the orbital moments against measurements.", "An element's sites are numbered as they come in the structure.", "The remaining notes are on the crystal's structure and ground state.", "The magnetic orders were compared without spin–orbit coupling, which is strong on Rh, and can change which is lowest.", "r²SCAN can give a metal moments that are too large, or that the real one lacks, and can choose the wrong order."], "caution": "Some of these results are doubtful; see the notes after them.", "values": {"anisotropy_constant_MJ_per_m3": 0.093, "anisotropy_energy_meV_per_magnetic_atom": 0.14, "easy_axis": "c", "hard_axis": "b", "direction_is_clear_of_the_k_point_error": false, "spin_magnetisation_T": 0.4, "orbital_moments_μB": {"spins along c": {"Rh": 0.104, "Pd1": 0.054, "Pd2": 0.046, "Pd3": 0.054, "Pd4": 0.046, "Pd5": 0.057, "Pd6": 0.061, "Pd7": 0.041, "Pt": 0.208}, "spins along a": {"Rh": 0.109, "Pd1": 0.061, "Pd2": 0.05, "Pd3": 0.057, "Pd4": 0.053, "Pd5": 0.032, "Pd6": 0.053, "Pd7": 0.052, "Pt": 0.19}}}, "structure": {"cell": {"a": 9.069, "b": 5.52, "c": 9.569}, "sites": [["Rh", "2a", 0, 0, 0], ["Pd", "2b", 0.5, 0, 0.1671], ["Pd", "2b", 0.5, 0, 0.6671], ["Pd", "4c", 0.249, 0, 0.8347], ["Pd", "4c", 0.2508, 0, 0.3339], ["Pd", "4d", 0, 0.25, 0.2506], ["Pd", "4e", 0.5, 0.2499, 0.9173], ["Pd", "8f", 0.2475, 0.249, 0.0833], ["Pt", "2a", 0, 0, 0.5]], "relaxed_in": "r²SCAN", "starting_structure": "a calculated one from the Alexandria database"}, "ground_state": {"method": "r²SCAN", "program": "dft", "energy_above_hull_meV_per_atom": 26, "magnetic_order": "ferromagnetic"}, "notes_on_the_results": {"notes": ["Spin–orbit coupling is added to the collinear state by second variation. In r²SCAN the spin moments within atomic spheres are Rh 1.42, Pd1 0.46, Pd2 0.43, Pd3 0.48, Pd4 0.45, Pd5 0.49, Pd6 0.47, Pd7 0.46, Pt 0.59 μB. The magnetic atoms are taken to be those of Rh.", "The easiest direction comes out as c. Spins along a cost 0.138 meV per magnetic atom more, and along b, the hardest, 0.292. The barrier between the first two is K = 0.093 MJ/m³, to within about 0.179 from the k-points and how they are summed. K is too near its error, so which direction is easier isn't settled.", "In meV per magnetic atom, the energy along a less that along c is made of −0.398 from spin–orbit coupling in second variation with smearing, +0.534 from removing the smearing and +0.003 from the dipolar fields between the atoms (without a sample's shape). Half the change in each element's spin–orbit energy is Rh +0.244, Pd +0.793, Pt −2.011. That splits what two elements cause together equally between them, and would add up to the first part if second order were exact. Here the shares add up to −0.974, which is far from it, so they are at best a rough guide to which element causes the anisotropy.", "Orbital moments are means over a site's atoms, projected on orthogonalised (Löwdin) atomic orbitals, in second variation, and positive where parallel to the atom's spin.", "The anisotropy field 2|K|/M would be 0.59 T and the hardness 0.86, but no field, magnetic hardness or energy product is given as a value, since K's sign isn't settled.", "The elements' parts add up to far more than the first part, as second order isn't enough, so second variation may be far off a self-consistent result.", "The dipolar part is summed over the spin density of the run without spin–orbit coupling. It leaves out each atom's field on itself, taking an atom to be all the points that lie nearest to it.", "In its projected form, r²SCAN sees the spin density only along the direction that is being tested, so a tilt of the spins away from that direction has no exchange field. Symmetry lets the spins cant when they lie along some of these directions. The projected form leaves out the energy of that canting, which can exceed the whole anisotropy, and reverse its sign.", "By the DFT code's own check, second variation's spin–orbit part may be off even in sign, through terms of higher order in the coupling or too coarse a k-mesh.", "The finest k-mesh has 5,292 points. The directions' energies are summed on it by tetrahedra, which have no smearing but converge more slowly with the k-mesh. The density, the spin and orbital moments and the elements' shares have a Gaussian smearing of 0.1 eV. The PAW data and the cutoff, of 627 eV, are the defaults of the DFT code."]}, "run_times": {"this_property": ["r²SCAN single point (16 atoms, 196 k-points, spin-polarised): 60 s on 8 vCPUs (Intel Xeon).", "NumPy and SciPy, dipolar sum over the spin density: 6 s on 8 vCPUs (Intel Xeon).", "r²SCAN single point with force-theorem magnetic anisotropy, continued from the converged state, 2 runs (16 atoms, 196 k-points, spin-polarised): 9.5 min (1,568-point k-mesh for the non-self-consistent bands) and 24 min (5,292-point k-mesh for the non-self-consistent bands) on 8 vCPUs (Intel Xeon).", "Together these used 4.7 vCPU-hours."]}}